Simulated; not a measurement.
{"formula": "TiPd3", "space_group": "Pm-3m", "property": "orbital make-up of the electronic states", "method": {"name": "r²SCAN, with Löwdin's projections of the states", "program": "our DFT code", "known_error": "In our tests on 61 crystals, our DFT code and VASP agreed within 0.05 eV on a centre and 1 point on a share nine times in ten, but another choice of orbitals often changes a share by 10 to 60% of itself, and typically moves a centre by 0.1 eV, or by 0.3 for an early metal's d and 0.7 for a metal's p."}, "notes": ["Our DFT code projects the states on free atoms' orbitals, made orthogonal by Löwdin's method, and our own script averages over energy, so counts and shares are approximate.", "A shell's centre is the mean energy of the middle 80% of its filled states, over all its element's atoms, and its marks are the means around their 10% and 90% points. Its count includes its share of the bonds, so a formally empty shell has one too.", "Energies are from the Fermi level, and states are counted down to −12 eV, or −17 for Ti 3d. A shell may have gaps between its marks, so its centre is a mean and needn't be a level. Weight in a distant band can pull a mark far out, and the centre too.", "Densities of states are of both spins, and are converged to about 5%, except beside narrow peaks and in dips. Those at the Fermi level are averaged over about 0.1 eV, so beside a steep edge they take in its tail.", "The rest of the states lies in shells that aren't named, such as most elements' outer s, or in no orbital, as between the atoms. Most metals' empty p shells aren't projected on, so their neighbours' counts and shares take in part of that weight.", "The remaining notes are on the crystal's structure and ground state.", "A real form can lie above another if it is made at high pressure or temperature. DFT can also misrank two forms, as r²SCAN puts rutile above anatase, and hcp Co above bcc."], "caution": "The crystal's structure or ground state is in some doubt; see the notes after the results.", "structure": {"cell": {"a": 3.893}, "sites": [["Ti", "1a", 0, 0, 0], ["Pd", "3c", 0, 0.5, 0.5]], "relaxed_in": "r²SCAN", "starting_structure": "a calculated one from the Materials Project"}, "values": {"filled_shells": {"Ti 3d": {"electrons_per_atom": 2.7, "centre_eV": -3.12, "lower_mark_eV": -5.6, "upper_mark_eV": -0.9}, "Pd 4d": {"electrons_per_atom": 9.3, "centre_eV": -3.84, "lower_mark_eV": -5.6, "upper_mark_eV": -1.8}}, "states_at_the_fermi_level_per_eV_per_atom": 0.3, "mean_states_per_eV_per_atom_in_ranges_from_the_fermi_level": {"−1.5 to 0 eV": 0.48, "−0.3 to 0 eV": 0.13, "0 to 0.3 eV": 1.43, "0 to 1.5 eV": 1.48}, "shares_at_the_fermi_level_percent": {"Ti 3d": 75, "Pd 4d": 15, "the rest": 9}, "states_at_the_fermi_level_per_eV_per_atom_of_its_element": {"Ti 3d": 0.91, "Pd 4d": 0.063}}, "ground_state": {"method": "r²SCAN", "program": "our DFT code", "energy_above_hull_meV_per_atom": 9, "magnetic_order": "none"}, "notes_on_the_results": {"notes": ["Within 1.5 eV of the Fermi level the density of states, per eV and atom and averaged over about 0.1 eV, is highest (2.76) at +0.30 eV. It stays above half of that from +0.18 to +0.93 eV. Within 1.5 eV of the Fermi level it is lowest (0.061) at −0.30 eV.", "The remaining notes are on the crystal's structure and ground state.", "The crystal lies 9 meV per atom above another structure of this formula, one from the Materials Project in space group P6_3/mmc."]}, "run_times": {"this_property": ["Our DFT code, r²SCAN single point with density of states (4 atoms, 9×9×9 k-mesh, 17×17×17 k-mesh for the density of states): 4 s on 4 vCPUs (AMD EPYC)."]}}